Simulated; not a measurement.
{"film": "borophosphosilicate glass with three B and two P to 14 Si", "guest": "Ni", "charge": "0", "method": "Plane-wave PAW DFT in our DFT code, at Γ, in fixed periodic cells with one added atom of the guest. Many starts were proposed by a learned potential, and r²SCAN found every structure here, with a cutoff of 330 eV, coarse grids and a held total spin. Energies are single points at those structures, with a free spin and the program's search for lower electronic states, in r²SCAN, r²SCAN+rVV10 and PBEsol at 570 eV, and in HSE06 and DD-PBE0 at 510 eV. (The cutoffs are smooth, and the program's warnings quote their upper ends, 10% higher.) Another method may prefer another site, spin or path than r²SCAN's. DD-PBE0 is PBE0 with 1/ε∞ of exact exchange, here 0.46. A full shell with a wide gap was tested for a magnetic state only in r²SCAN. There is no spin–orbit coupling, and no thermal or zero-point term. A cell's highest filled and lowest empty Kohn–Sham levels are given where they lie at the guest, shifted for its images, which can put them outside the gap.", "cells": "The film is modelled by 5 periodic cells, with no surface, which were chosen from 12 for a low energy and a wide gap. Each was built from chosen groups, with no dangling bond, by Wooten, Winer and Weaire's bond switching on our own rough springs, at a chosen 2.18 g/cm³, so its chemistry is assumed, and a deposited film has more defects. The learned potential PET-MAD-S 1.6 then relaxed each, with or without a brief anneal, and kept whichever of 40 or more local disturbances lowered it, and r²SCAN+rVV10 relaxed it to zero stress. This record uses 2 of them.", "check_against_measurements": "This film and charge haven't been checked. In the method's main check, which it missed, singly charged ions' barriers in SiO₂ and As₂Se₃ were about a quarter too low. Six looser comparisons were from 56% too low to 31% too high, and four disputed or doubtful measurements were missed by factors of 2 to 9.", "known_errors": "Cells' barriers scatter by a median 21% of their mean. A missed chain leaves a barrier too high, and a missed site too low. Searched twice as hard from another seed, 11 barriers under 2.8 eV moved by a mean of 7% (37% at worst). Higher ones are usually too high: 11 moved by a mean of 12% (39% at worst), mostly downwards. The RPA, at r²SCAN's structures, differed from 113 full shells' barriers by a mean of 4%, and VASP's r²SCAN from 14 barriers by 1%. In cells four times as large, 9 barriers at charge +1 moved by a mean of 1.4%, and 3 other saddles weren't found again. Real films have rarer and deeper traps, and other defects, than a few small cells do.", "film_alone": {"atoms_in_a_cell": {"Si": 28, "B": 6, "P": 4, "O": 75}, "density_g_per_cm3": 2.26, "r²SCAN_permittivity_at_Γ_as_a_median_of_three_cells": {"static": 3.95, "optical": 2.19}, "gap_at_Γ_eV": {"r²SCAN": 5.89, "r²SCAN+rVV10": 5.76, "PBEsol": 5.25, "HSE06": 7.01, "DD-PBE0": 9.91}}, "definitions": "A cell's barrier is the highest top on the lowest chain of hops found that takes the guest from its lowest site to a site at least 10 Å away, and counts from the lowest site. The search, in r²SCAN, pulled the guest from the low sites in many directions, ran elastic bands between some of them, converged the saddles that mattered, and relaxed to both sides of each. The other methods were run only at the first site and r²SCAN's one or two highest tops, so they can miss their own highest. It's that atom's own barrier, with no field and no other defect. The charge is the whole cell's, and the barrier has no correction for its images. The film's strain energy is that of its atoms as they stand, with the guest taken away, over the untouched film. Its lasting change compares the last site with the first, each emptied and relaxed. Two of the film's atoms count as bonded up to 0.33 Å over their covalent radii's sum, unless both are Si, Ge, B or P and they share two or more N, O or C neighbours. A bond is listed as broken or made only if their distance also changes by over 0.5 Å, and a metal's contacts with metals, Si or Ge aren't listed.", "this_charge's_mean_energy_over_the_stablest_at_mid-gap_eV": {"r²SCAN": 0.78, "HSE06": 1.22}, "methods_spread_percent_of_r²SCAN's": 30, "methods_agree_on_the_cells'_order": true, "rates": {"about": "log₁₀ of the rate a second of such a move, from each method's mean barrier, with an assumed prefactor of 10¹³ a second, no field, and the film and the charge unchanged. An error of 0.2 eV is 1.5 powers of ten at 400 °C.", "100 °C": {"r²SCAN": -11.4, "r²SCAN+rVV10": -11.0, "PBEsol": -9.0, "HSE06": -12.8, "DD-PBE0": -16.4, "r²SCAN's_slowest_and_fastest_cells": [-15.9, -6.9]}, "400 °C": {"r²SCAN": -0.6, "r²SCAN+rVV10": -0.3, "PBEsol": 0.8, "HSE06": -1.3, "DD-PBE0": -3.3, "r²SCAN's_slowest_and_fastest_cells": [-3.0, 2.0]}}, "by_cell": {"cell 2": {"search": "10 paths that a learned potential proposed, 166 pulls (7 of them drawing together atoms of the film that had lost a bond) and 12 bands met 133 sites and 32 converged saddles, in 13,234 force calls, of which the last 4,005 gained little or nothing.", "r²SCAN": {"lowest_site": {"film's_bonds_changed": {"broken": {"P–O": 1}}, "neighbours_Å": "O 1.82, O 1.84, O 1.91", "guest's_Bader_charge_e": 1.26, "cell's_moment_μB": 2.0, "guest's_Hirshfeld_moment_μB": 1.65, "highest_filled_level": {"over_the_film's_valence_edge_eV": 1.76, "share_on_the_guest": 0.11}, "lowest_empty_level": {"over_the_film's_valence_edge_eV": 3.68, "share_on_the_guest": 0.8}, "film's_strain_energy_eV": 6.48, "atoms_within_3.6_Å_of_the_guest_xyz": "O -0.75 1.65 0.17; O 1.74 0.17 -0.56; O -0.65 -1.48 -1.01; P -0.44 2.92 -0.70; Si 2.35 -0.32 -1.91; P 0.08 -2.23 -2.08; O 1.20 2.91 -0.90; O 1.50 -1.72 -2.37; O -0.78 2.39 -2.24; O -2.56 -1.40 1.85"}, "highest_top": {"distance_from_the_lowest_site_Å": 8.3, "film's_bonds_changed_since_then": {"made": {"P–O": 1}}, "neighbours_Å": "O 2.01, O 2.36, O 2.40, Si 2.40", "guest's_Bader_charge_e": 0.29, "cell's_moment_μB": 0.0, "guest's_Hirshfeld_moment_μB": 0.48, "highest_filled_level": {"over_the_film's_valence_edge_eV": 3.5, "share_on_the_guest": 0.87}, "lowest_empty_level": {"over_the_film's_valence_edge_eV": 4.85, "share_on_the_guest": 0.37}, "film's_strain_energy_eV": 1.23}, "hops": [{"top_eV": 2.05, "neighbours_at_the_top_Å": "O 1.88, O 1.89, O 2.37, O 2.47", "next_site_eV": 1.35, "neighbours_there_Å": "O 2.02, O 2.04, Si 2.38, O 2.39", "guest_moves_Å": 1.4, "film's_largest_move_Å": 1.3, "lesser_sites_passed": 1}, {"top_eV": 2.05, "neighbours_at_the_top_Å": "none (the nearest is O at 2.75)", "next_site_eV": 1.82, "neighbours_there_Å": "O 2.20, O 2.33", "guest_moves_Å": 8.2, "film's_largest_move_Å": 0.5, "lesser_sites_passed": 5}, {"top_eV": 2.14, "neighbours_at_the_top_Å": "O 2.01, O 2.36, O 2.40, Si 2.40", "next_site_eV": 1.47, "neighbours_there_Å": "O 1.91, O 2.16, O 2.29, Si 2.31", "guest_moves_Å": 3.8, "film's_largest_move_Å": 1.1}, {"top_eV": 1.7, "neighbours_at_the_top_Å": "O 1.97, O 2.02", "next_site_eV": 1.61, "neighbours_there_Å": "O 1.97, O 2.08", "guest_moves_Å": 1.2, "film's_largest_move_Å": 1.0}], "film's_bonds_changed_at_the_end": {"made": {"P–O": 1}}, "lasting_change_in_the_film_eV": 0.0}}}, "doubts": ["Some of these results are doubtful; see the notes after them."], "notes_on_the_results": {"doubts": ["At the lowest site in cell 1, the state in DD-PBE0 has opposite spins on different atoms, but the structure was found without spin.", "At the highest top in cell 1, the state in DD-PBE0 has opposite spins on different atoms, but the structure was found without spin.", "At the highest top in cell 2, the state in r²SCAN, r²SCAN+rVV10, PBEsol, HSE06 and DD-PBE0 has a moment of about 0 μB, but the structure was found with 2."]}, "run_times": ["further relaxations at one charge, in r²SCAN at the searches' cutoff, in our DFT code, 2 runs (114 atoms): 167 to 453 s each on one H100.", "a stretch of the search for hops, in r²SCAN at the searches' cutoff, in our DFT code, 4 runs (114 atoms): 618 to 2,243 s each on one H100.", "bands that could complete a lower chain, in r²SCAN at the searches' cutoff, in our DFT code, 3 runs (114 atoms): 28 to 139 s each on one H100.", "single points in r²SCAN, with the search for lower states, in our DFT code, 6 runs (113 to 114 atoms): 217 to 915 s each on 8 vCPUs (AMD EPYC 9755).", "single points in r²SCAN, then r²SCAN+rVV10, then PBEsol, with the search for lower states, in our DFT code, 6 runs (114 atoms): 279 to 486 s each on 8 vCPUs (AMD EPYC 9755).", "single points in HSE06, then DD-PBE0, with the search for lower states, in our DFT code, 6 runs (114 atoms): 39 to 107 s each on one H100.", "relaxations of the film with the guest taken out, in r²SCAN at the searches' cutoff, in our DFT code, 2 runs (113 atoms): 262 to 338 s each on 4 vCPUs (AMD EPYC 9755).", "searches for saddles and their ends with a learned potential, and not DFT, 2 runs (114 atoms): 523 to 617 s each on one shared H100.", "saddles from proposed paths, in r²SCAN at the searches' cutoff, in our DFT code (114 atoms): 1,124 s on one H100."]}